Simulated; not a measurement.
{"formula": "BiTa7O19", "space_group": "P-6c2", "property": "surface energy and band edges", "of": {"face": "(1 0 -1 4)", "terminations": ["O, with O at 0.09 Å and Ta at 0.32 Å beneath it as cut", "O, with O at 0.36 Å and Ta2O at 0.51 Å beneath it as cut"]}, "method": {"name": "r²SCAN on a slab", "program": "dft"}, "notes": ["The cut parts a slightly buckled plane of atoms, and a face that ends in the whole plane can have very different values.", "The cut breaks 14.2 Ta–O (1.91 to 2.46 Å) and 2.2 Bi–O (2.43 to 2.69 Å) bonds per nm², for the two new faces together.", "The slab's two sides differ, so its energy and stress are their means, and any pair of numbers is in the order of the terminations.", "The slab is bare and stoichiometric. A learned potential (PET-OMat) chose its cut.", "The values leave out spin–orbit coupling.", "The remaining notes are on the crystal's structure and ground state.", "With spin–orbit coupling a gap in r²SCAN is usually too narrow, so it needn't be nearer the real one than the gap without."], "caution": "Some of these results are doubtful; see the notes after them.", "structure": {"cell": {"a": 6.226, "c": 20.055}, "sites": [["Bi", "2a", 0, 0, 0], ["Ta", "2c", "1/3", "2/3", 0], ["Ta", "12l", 0.0266, 0.3341, 0.1564], ["O", "4g", 0, 0, 0.134], ["O", "4h", "1/3", "2/3", 0.1669], ["O", "6k", 0.0437, 0.2922, 0.25], ["O", "12l", 0.0991, 0.3832, 0.0571], ["O", "12l", 0.4209, 0.0875, 0.6537]], "relaxed_in": "r²SCAN", "starting_structure": "a measured one from the Crystallography Open Database", "slab": {"atoms": 270, "thickness_A": 18.4, "surface_cell": {"a": 6.23, "b": 29.45, "gamma": 90.0}}}, "values": {"mean_surface_energy_J_per_m2": null, "ionisation_energy_eV": null, "electron_affinity_eV": null}, "ground_state": {"method": "r²SCAN", "program": "dft", "energy_above_hull_meV_per_atom": 0, "magnetic_order": "none"}, "notes_on_the_results": {"notes": ["As cut, the slab has an electric field inside, from a polar cut or from charge that passes between its sides, and it wasn't relaxed. Another termination of this face needn't have one. Such a field tilts a slab's levels, and makes its energy depend on its thickness. So its figures are unreliable, and none is given as a value.", "The remaining notes are on the crystal's structure and ground state.", "The ground state's band edges weren't searched for again with spin–orbit coupling, so its gap with that may be too wide.", "Without spin–orbit coupling, a wide gap in r²SCAN of an oxide of Bi is typically within about 10% of the measured edge of absorption."], "on_the_method": {"known_error": "None applies, since it gives no value."}}, "run_times": {"this_property": ["The learned potential PET-OMat, first guess at the structure, which DFT may not use (54 atoms): 8 s on 4 vCPUs (Intel Xeon).", "The learned potential PET-OMat, screening and relaxations of candidate slabs, 10 runs: from 13 s (at most 128 atoms) to 7.7 min (at most 200 atoms, 1 face) on 16 vCPUs (AMD EPYC), summing to 48 min.", "r²SCAN single point, 22 runs: from 33 s (108 atoms, 4 k-points, cell with vacuum) to 11 min (162 atoms, 27 k-points, cell with vacuum) on 16 vCPUs (AMD EPYC), summing to 93 min.", "r²SCAN single point, 5 runs (54 atoms): from 64 s (24 k-points) to 1.8 min (28 k-points) on 4 vCPUs (AMD EPYC), summing to 6.7 min.", "r²SCAN single point, 4 runs (270 atoms, cell with vacuum): from 11 min (18 k-points) to 22 min (27 k-points) on 32 vCPUs, summing to 61 min.", "r²SCAN relaxation in a fixed cell, 4 runs (cell with vacuum): from 1.9 min (108 atoms, 6 k-points, 10 steps) to 13 min (270 atoms, 3 k-points, 16 steps) on 16 vCPUs (AMD EPYC), summing to 25 min.", "r²SCAN single point with band energies, 2 runs (cell with vacuum): 8.0 min (216 atoms, 8 k-points, bands at 17 k-points) and 13 min (270 atoms, 4 k-points, bands at 11 k-points) on 16 vCPUs (AMD EPYC).", "r²SCAN single point with band energies, 2 runs (54 atoms, bands at 1 k-point): 27 s (9 k-points) and 30 s (16 k-points) on 4 vCPUs (AMD EPYC).", "HSE06 single point with band energies (54 atoms, 9 k-points, bands at 1 k-point): 61 s on 16 vCPUs (AMD EPYC).", "HSE06 single point, 2 runs (cell with vacuum): 24 min (108 atoms, 4 k-points) and 2.3 h (162 atoms, 2 k-points) on 32 vCPUs.", "Together these used 171 vCPU-hours.", "These runs were for 8 cuts of its faces together."]}}